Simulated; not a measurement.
{"formula": "AcSi3N5", "space_group": "P2_12_12_1", "property": "electric field gradients and quadrupole couplings", "method": {"name": "r²SCAN", "program": "dft", "known_error": "In our tests on 74 crystals, 83 quadrupole couplings of various elements lay typically 10% from the measured ones, and within 25% four times in five, though small ones can be far off."}, "notes": ["The gradients are for atoms at rest. Vzz is the tensor's principal value of largest size. A coupling is the size of eQVzz/h, for the isotope's tabulated quadrupole moment Q (Stone, IAEA, INDC(NDS)-0833, 2021). A site's number counts its element's sites in the structure's order.", "We haven't compared a gradient at Ac with measurement, so the known error doesn't cover it.", "The values leave out spin–orbit coupling.", "The remaining notes are on the crystal's structure and ground state.", "The gap in r²SCAN is typically 20 to 30% too narrow, by our tests."], "caution": "Some of these results are doubtful; see the notes after them.", "structure": {"cell": {"a": 4.876, "b": 7.886, "c": 11.475}, "sites": [["Ac", "4a", 0.0037, 0.0566, 0.1641], ["Si", "4a", 0.0106, 0.4684, 0.0424], ["Si", "4a", 0.0002, 0.6637, 0.6569], ["Si", "4a", 0.0228, 0.2944, 0.5842], ["N", "4a", 0.0272, 0.342, 0.925], ["N", "4a", 0.1391, 0.2085, 0.7096], ["N", "4a", 0.163, 0.3901, 0.1638], ["N", "4a", 0.1713, 0.9846, 0.9101], ["N", "4a", 0.1838, 0.6558, -0.002]], "relaxed_in": "r²SCAN", "starting_structure": "a guess, made by putting other elements into another crystal's structure, and relaxing or resizing it with learned potentials"}, "values": {"sites": {"Ac": {"Vzz_1e21_V_per_m2": 39.5, "asymmetry": 0.17}, "Si1": {"Vzz_1e21_V_per_m2": -2.7, "asymmetry": 0.79}, "Si2": {"Vzz_1e21_V_per_m2": 2.61, "asymmetry": 0.45}, "Si3": {"Vzz_1e21_V_per_m2": -3.48, "asymmetry": 0.08}, "N1": {"Vzz_1e21_V_per_m2": 2.61, "asymmetry": 0.6, "Vzz_axis": "at 18° to its shortest bond (to Si)", "isotope": "14N", "quadrupole_coupling_size_MHz": 1.29, "highest_NQR_line_MHz": 1.16}, "N2": {"Vzz_1e21_V_per_m2": 2.68, "asymmetry": 0.15, "Vzz_axis": "towards a neighbouring Si", "isotope": "14N", "quadrupole_coupling_size_MHz": 1.32, "highest_NQR_line_MHz": 1.04}, "N3": {"Vzz_1e21_V_per_m2": 2.03, "asymmetry": 0.81, "Vzz_axis": "at 22° to its shortest bond (to Si)", "isotope": "14N", "quadrupole_coupling_size_MHz": 1.0, "highest_NQR_line_MHz": 0.953}, "N4": {"Vzz_1e21_V_per_m2": -2.77, "asymmetry": 0.26, "Vzz_axis": "at 85° to its shortest bond (to Si)", "isotope": "14N", "quadrupole_coupling_size_MHz": 1.37, "highest_NQR_line_MHz": 1.12}, "N5": {"Vzz_1e21_V_per_m2": -3.46, "asymmetry": 0.36, "Vzz_axis": "at 85° to its shortest bond (to Si)", "isotope": "14N", "quadrupole_coupling_size_MHz": 1.71, "highest_NQR_line_MHz": 1.44}}}, "ground_state": {"method": "r²SCAN", "program": "dft", "energy_above_hull_meV_per_atom": 0, "magnetic_order": "none"}, "notes_on_the_results": {"notes": ["By Löwdin's projections, N2's p orbital along the axis of Vzz holds 1.41 electrons, and the two across it 1.56 each on average; N4's p orbital along the axis of Vzz holds 1.61 electrons, and the two across it 1.46 each on average; N5's p orbital along the axis of Vzz holds 1.63 electrons, and the two across it 1.46 each on average. These counts move charge from anions to cations, so they compare only between sites with like neighbours, and to about 0.03 electron. In our tests an imbalance of under 0.2 electron followed the gradient poorly.", "Where the asymmetry is near 1, Vzz's sign and axis say little."]}, "run_times": {"this_property": ["r²SCAN single point with electric field gradients (36 atoms, 96 k-points): 18 s on 16 vCPUs (Intel Xeon).", "r²SCAN single point (36 atoms, 96 k-points): 33 s on 16 vCPUs (Intel Xeon).", "Together these used 14 vCPU-minutes."]}}